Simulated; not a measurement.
{"formula": "C10H12N4O3", "space_group": "P2_1", "property": "effective masses", "method": {"name": "r²SCAN+rVV10 without spin–orbit coupling or phonons, as the bare bands' conductivity masses, averaged over each edge's carriers at 300 K", "program": "The DFT code and BoltzTraP2 26.3.1"}, "notes": ["A carrier's mass is the harmonic mean over directions.", "The distance to the next band is the least at one k-point, among the states within 0.1 eV of the edge.", "A density-of-states mass gives the effective density of states at 300 K, and can lie under the conductivity mass where a band isn't parabolic.", "Values are capped at 50 mₑ. A heavier mass is only rough, and the interpolation's noise can make it far too light.", "Coordinates of k are in the reciprocal axes of the conventional cell.", "The remaining notes are on the crystal's structure and ground state.", "In a crystal of molecules, the gap in r²SCAN+rVV10 was typically 35 to 45% narrower than by G₀W₀ in our tests."], "caution": "Some of these results are doubtful; see the notes after them.", "structure": {"cell": {"a": 4.86, "b": 12.73, "c": 8.036, "beta": 104.35}, "sites": [["C", "2a", 0.0291, 0, 0.3796], ["C", "2a", 0.044, 0.3957, 0.5489], ["C", "2a", 0.0946, 0.0691, 0.5403], ["C", "2a", 0.0955, 0.4106, 0.1265], ["C", "2a", 0.1525, 0.8956, 0.6327], ["C", "2a", 0.1672, 0.615, 0.4174], ["C", "2a", 0.2166, 0.2408, 0.1368], ["C", "2a", 0.2455, 0.3374, 0.0522], ["C", "2a", 0.4139, 0.3347, 0.9344], ["C", "2a", 0.4802, 0.1575, 0.9871], ["H", "2a", 0.0053, 0.329, 0.625], ["H", "2a", 0.0519, 0.4937, 0.1091], ["H", "2a", 0.1487, 0.5324, 0.7187], ["H", "2a", 0.2443, 0.1318, 0.5336], ["H", "2a", 0.241, 0.7018, 0.2261], ["H", "2a", 0.2661, 0.395, 0.5433], ["H", "2a", 0.2663, 0.669, 0.5222], ["H", "2a", 0.2937, 0.0448, 0.2431], ["H", "2a", 0.3369, 0.8442, 0.6451], ["H", "2a", 0.3215, 0.5528, 0.413], ["H", "2a", 0.4628, 0.4033, 0.8666], ["H", "2a", 0.4256, 0.586, 0.0472], ["O", "2a", 0.0798, 0.6672, 0.2579], ["O", "2a", 0.2416, 0.9984, 0.6755], ["O", "2a", 0.2709, 0.9838, 0.3145], ["N", "2a", -0.0018, 0.3556, 0.242], ["N", "2a", 0.0648, 0.2526, 0.2533], ["N", "2a", 0.3351, 0.15, 0.1045], ["N", "2a", 0.4722, 0.7447, 0.0975]], "relaxed_in": "r²SCAN+rVV10", "starting_structure": "a measured one from the Crystallography Open Database"}, "values": {"electron_mass_mₑ": 6.7, "electron_masses_by_direction_mₑ": {"at 18° from c": 3.3, "at 18° from the normal to the bc plane": 7.9, "along b": "over 50"}, "electron_density_of_states_mass_mₑ": 8.8, "effective_density_of_conduction_states_at_300_K_per_cm3": 6.5e+20, "conduction_bottom_at": "zone-boundary point k = (0.5, 0, −0.5)", "distance_to_the_next_conduction_band_eV": 0.0, "hole_mass_mₑ": 16, "hole_masses_by_direction_mₑ": {"along b": 11, "at 22° from [10−1]": 18, "at 6° from [101]": 22}, "hole_density_of_states_mass_mₑ": 12, "effective_density_of_valence_states_at_300_K_per_cm3": 1.1e+21, "valence_top_at": "zone-boundary point k = (0, 0, 0.5)", "distance_to_the_next_valence_band_eV": 0.0}, "ground_state": {"method": "r²SCAN+rVV10", "program": "dft", "energy_above_hull_meV_per_atom": 265, "magnetic_order": "none"}, "notes_on_the_results": {"notes": ["Electrons, whose edge lies at the zone-boundary point k = (0.5, 0, −0.5): 3.31 mₑ at 18° from c, 7.88 at 18° from the normal to the bc plane and 60 along b, with a harmonic mean of 6.73. Their density-of-states mass, with all bands and valleys, is 8.77 mₑ. At the edge's own wavevector, the next band lies 0.01 eV higher. Among the states within 0.1 eV of the edge, that vertical distance falls to zero.", "HSE06 puts the valence top at zone-boundary point k = (0.5, 0, −0.5), so the holes' masses may differ from these.", "The remaining notes are on the crystal's structure and ground state.", "Its volume ends 7% smaller than in the measured structure from which it began. The calculation leaves out thermal and zero-point expansion."], "on_the_method": {"known_error": "We have no test on crystals of molecules or on bands as narrow as its electrons' and holes', whose masses depend strongly on the functional, and whose real carriers often hop as small polarons."}}, "run_times": {"this_property": ["r²SCAN+rVV10 single point with band energies, 6 runs (58 atoms, 20 k-points): from 9 s (bands at 1 k-point) to 3.8 min (bands at 320 k-points) on 16 vCPUs (AMD EPYC), summing to 7.9 min.", "BoltzTraP2, band interpolation and Boltzmann transport (58 atoms, 9 bands, 306 irreducible k-points): 5 s on 4 vCPUs (AMD EPYC).", "Together these used 2.1 vCPU-hours."]}}